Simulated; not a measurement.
{"material": "amorphous SiO₂/largely crystalline HfO₂ with an oxide layer of 75% Nb and 25% Mo", "family": "dipole layers between amorphous silica and largely crystalline hafnia", "design": {"dopant": "Mo", "codopant": "Nb", "share": 75}, "added_cations_1e14_per_cm2": {"Mo": 1.81, "Nb": 5.44}, "method": "Learned potentials made this structure. NEP89 quenched the two films, and PET-MAD relaxed them, and then, with every mass set to 25 u, melted the middle of the stack at 5000 K, held it at 3200 K for 4.5 ps, cooled it to 1400 K in 9 ps and then to 100 K, and relaxed it. r²SCAN at 500 eV (PAW, Γ point, dipole correction) then relaxed it for up to 12 steps, towards 0.12 eV/Å. Atoms tagged 0 stayed where the potentials put them, and those tagged 2 moved as one body. The undoped stacks' and crystalline oxides' values were calculated beforehand in the DFT code, with the same PAW files. A threshold shift is the vacuum step of a blank, which is the same stack with a layer of HfO₂, less this stack's.", "check_against_measurements": "This method missed its check: for six elements, differences between mean shifts were 0.32 V off, where 0.25 was allowed and predicting no change gives 0.44. That supports a large change's direction, and not its size. The other quantities are unchecked. No measured shift was compared for Mo. No measured shift was compared for Nb.", "limits": "There is no silicon channel, gate metal or fixed charge, and the layer was put at the interface by hand. The potentials have no explicit long-range electrostatics. PET-MAD's energies favour large dipoles more than r²SCAN's do, so it probably exaggerates differences between layers. The slab's free faces can set its gap. The melt's height is fixed by an assumed volume for each oxide, which the added thickness mostly repeats.", "note": "This is one small glass. Its step scatters from glass to glass by 0.6 to 1.2 V, depending on the layer, so only the mean of many is a prediction. A state's shares are as the DFT code divides it among the atoms, and another division would give other shares.", "zero_of_the_shifts": "The blank only adds HfO₂ to HfO₂, which should shift nothing, yet its vacuum step lies 0.26 ± 0.05 V from that of the stack with no layer, for an unknown cause. So the zero of these shifts is unsure by about that much, and those from the blank were mostly more negative than the measured ones. This layer's mean shift is negative from the blank and positive from the stack with no layer, so the calculation doesn't show which way it moves a threshold.", "threshold_shift_of_all_cells_V": {"mean": -0.178, "standard_error": 0.065, "cells": 124, "mean_from_the_stack_with_no_layer": 0.084}, "r2SCAN": {"vacuum_step_hafnia_less_silica_eV": -0.422, "slab_gap_eV": 2.417, "highest_filled_state_shares": {"O": 0.95, "Si": 0.0, "Hf": 0.04, "Nb": 0.0, "Mo": 0.0}, "lowest_empty_state_shares": {"O": 0.38, "Si": 0.02, "Hf": 0.01, "Nb": 0.01, "Mo": 0.58}, "threshold_shift_V": -1.4, "largest_force_left_eV_per_angstrom": 0.059, "dopants": {"Mo": {"effective_coordination_number": 3.8, "oxygen_bond_angstrom": 1.781, "share_of_its_oxygens_on_Si": 0.33, "share_of_its_oxygens_on_Hf": 0.22}, "Nb": {"effective_coordination_number": 4.49, "oxygen_bond_angstrom": 1.897, "share_of_its_oxygens_on_Si": 0.3, "share_of_its_oxygens_on_Hf": 0.48}}, "Si_O_Si_bridges": 42, "oxygens_on_one_Si": 12, "O_O_bonds": 0}, "structure_from_the_learned_potentials": {"cell_angstrom": [10.5, 10.5, 30.0], "elements": "O O Si O O O O O O Si Si Si Si O O Si O Si O O O Si Si O O Si O O Si O O O O Si O Si Si O O Si O O O O O O O O Si O O O Si O O O O Si Si Si Si O Si Si O O O O O Si O O Hf O O Hf O Hf Hf O O O Hf Hf O O Hf O Hf O Hf O O O Hf O Hf O O O O O Hf O O O O O O O O O O O O O O O O Hf O O Hf Hf O O O Hf O O Hf Hf O O O Hf O O Hf Hf O Hf Hf Hf O Nb O O O O O O Nb O O Nb O O Mo O Nb O Nb Mo O O Nb O O O O O O", "tags": "11001001010010001110111011101010100111100110100101100101011000010011101021212121212121112222221211111221222211121111211111121122221122221221212211111111111111111111111111111", "positions_angstrom": [[8.366, 1.784, 14.772], [4.52, 8.602, 9.958], [0.344, 5.976, 6.228], [9.718, 9.804, 5.416], [4.387, 2.14, 10.269], [4.152, 6.838, 7.915], [7.251, 0.693, 5.301], [8.513, 4.107, 11.166], [0.529, 8.757, 7.535], [7.35, 10.453, 11.354], [0.458, 9.596, 8.907], [3.5, 6.407, 6.488], [5.955, 4.715, 12.297], [6.832, 5.11, 6.778], [0.654, 3.058, 7.96], [5.507, 4.121, 6.646], [6.942, 10.299, 9.799], [9.454, 8.338, 11.16], [7.787, 5.61, 9.159], [6.113, 8.684, 7.92], [1.824, 2.155, 10.169], [5.55, 3.107, 9.644], [8.083, 5.621, 10.766], [4.323, 5.068, 6.031], [0.346, 8.423, 12.008], [1.433, 9.542, 11.552], [4.562, 5.183, 12.986], [5.189, 3.599, 8.154], [0.58, 2.074, 9.204], [5.562, 2.706, 5.774], [6.944, 5.96, 11.903], [8.28, 10.356, 7.504], [8.069, 1.374, 11.665], [6.818, 10.139, 8.187], [4.544, 0.043, 5.384], [9.515, 1.058, 15.73], [3.054, 2.644, 11.054], [6.046, 10.484, 12.345], [9.65, 9.08, 9.721], [5.759, 1.071, 5.938], [3.595, 9.379, 7.535], [3.022, 7.021, 11.245], [7.053, 2.521, 9.61], [9.48, 6.137, 7.158], [0.778, 0.425, 12.033], [8.721, 3.647, 7.508], [3.735, 7.748, 5.526], [1.671, 9.347, 9.953], [0.486, 8.895, 5.901], [9.685, 2.24, 9.916], [9.189, 6.762, 11.008], [1.92, 6.02, 6.706], [4.563, 8.34, 8.339], [3.14, 5.651, 21.014], [1.916, 9.595, 5.456], [5.596, 4.246, 10.789], [0.292, 7.362, 5.332], [3.965, 8.36, 11.449], [8.323, 2.593, 10.624], [8.717, 0.44, 6.033], [3.476, 9.358, 5.906], [0.119, 4.393, 5.749], [10.071, 3.192, 6.743], [7.584, 3.193, 14.541], [9.642, 1.796, 6.031], [0.574, 0.648, 8.531], [8.754, 4.341, 14.559], [8.986, 10.013, 16.038], [2.876, 4.261, 11.119], [8.234, 5.179, 7.645], [8.235, 9.172, 11.826], [5.866, 0.78, 7.534], [6.602, 5.954, 23.172], [1.347, 5.766, 19.173], [4.853, 7.068, 22.882], [6.762, 6.863, 19.003], [6.601, 4.582, 24.645], [4.938, 4.472, 20.532], [1.354, 3.291, 24.273], [8.674, 8.306, 18.738], [3.104, 4.582, 24.643], [6.588, 0.429, 21.01], [8.353, 8.541, 24.268], [2.99, 7.112, 19.299], [1.356, 9.796, 22.686], [3.093, 0.705, 17.071], [8.4, 4.298, 20.584], [10.223, 3.201, 20.702], [3.102, 5.954, 23.17], [3.102, 9.832, 24.645], [10.103, 0.708, 23.169], [10.103, 4.584, 24.645], [3.103, 2.141, 24.699], [6.603, 7.391, 24.697], [1.37, 9.716, 20.567], [1.354, 4.546, 22.689], [10.206, 6.983, 19.534], [10.129, 5.676, 21.093], [4.467, 8.562, 15.507], [2.652, 7.044, 17.168], [0.861, 5.346, 12.753], [8.351, 4.546, 22.69], [8.353, 3.29, 24.272], [10.019, 8.384, 20.963], [10.103, 2.143, 24.697], [3.102, 7.39, 24.695], [4.853, 1.819, 22.882], [10.103, 7.394, 24.696], [8.346, 0.306, 19.052], [5.034, 0.342, 14.952], [6.667, 3.557, 13.223], [8.351, 9.796, 22.684], [1.274, 3.059, 18.713], [10.044, 0.451, 20.962], [5.723, 3.522, 18.742], [6.539, 8.497, 20.276], [8.352, 7.07, 22.881], [6.523, 8.373, 17.355], [1.246, 8.29, 19.103], [4.67, 10.088, 17.129], [1.265, 3.477, 14.822], [6.651, 5.734, 20.908], [6.66, 1.784, 19.449], [6.602, 0.705, 23.172], [2.85, 2.151, 12.591], [3.692, 3.273, 17.355], [10.102, 9.834, 24.638], [1.354, 8.541, 24.269], [4.852, 9.792, 22.688], [1.354, 1.822, 22.882], [8.355, 9.504, 20.646], [10.16, 1.783, 19.171], [4.854, 4.544, 22.687], [6.604, 2.141, 24.698], [6.604, 9.832, 24.644], [4.853, 8.538, 24.271], [1.369, 0.609, 19.105], [8.353, 1.822, 22.881], [3.102, 0.705, 23.173], [1.485, 4.27, 20.495], [1.352, 7.071, 22.88], [4.668, 9.757, 20.518], [10.102, 5.956, 23.173], [4.854, 3.29, 24.27], [4.212, 8.835, 18.639], [3.535, 6.921, 15.633], [3.068, 0.396, 21.107], [3.129, 8.397, 20.854], [0.236, 5.943, 15.403], [2.95, 9.463, 12.102], [10.342, 2.912, 12.775], [9.814, 1.744, 17.125], [7.855, 9.634, 17.477], [8.335, 2.867, 19.116], [0.361, 0.868, 14.826], [1.058, 1.791, 13.331], [8.51, 5.788, 19.149], [6.666, 5.661, 17.273], [5.592, 9.549, 13.903], [4.693, 0.898, 19.099], [2.771, 5.636, 12.412], [6.515, 0.513, 17.384], [2.919, 2.037, 18.461], [0.087, 4.686, 14.299], [3.314, 3.188, 20.191], [6.532, 3.267, 15.787], [5.53, 4.29, 16.986], [7.032, 9.01, 14.547], [4.464, 5.339, 15.76], [6.578, 3.149, 20.975], [2.573, 6.705, 14.062], [4.812, 6.034, 19.062], [4.972, 8.133, 12.692]]}, "structure_after_r2SCAN": {"cell_angstrom": [10.5, 10.5, 30.0], "elements": "O O Si O O O O O O Si Si Si Si O O Si O Si O O O Si Si O O Si O O Si O O O O Si O Si Si O O Si O O O O O O O O Si O O O Si O O O O Si Si Si Si O Si Si O O O O O Si O O Hf O O Hf O Hf Hf O O O Hf Hf O O Hf O Hf O Hf O O O Hf O Hf O O O O O Hf O O O O O O O O O O O O O O O O Hf O O Hf Hf O O O Hf O O Hf Hf O O O Hf O O Hf Hf O Hf Hf Hf O Nb O O O O O O Nb O O Nb O O Mo O Nb O Nb Mo O O Nb O O O O O O", "tags": "11001001010010001110111011101010100111100110100101100101011000010011101021212121212121112222221211111221222211121111211111121122221122221221212211111111111111111111111111111", "positions_angstrom": [[8.434, 1.871, 14.718], [4.537, 8.622, 9.952], [0.344, 5.976, 6.228], [9.718, 9.804, 5.416], [4.457, 2.119, 10.262], [4.152, 6.838, 7.915], [7.251, 0.693, 5.301], [8.54, 4.129, 11.143], [0.529, 8.757, 7.535], [7.367, 10.462, 11.345], [0.458, 9.596, 8.907], [3.5, 6.407, 6.488], [5.982, 4.735, 12.279], [6.832, 5.11, 6.778], [0.654, 3.058, 7.96], [5.507, 4.121, 6.646], [6.955, 10.307, 9.791], [9.473, 8.346, 11.159], [7.793, 5.622, 9.149], [6.113, 8.684, 7.92], [1.901, 2.152, 10.106], [5.594, 3.106, 9.634], [8.1, 5.637, 10.754], [4.323, 5.068, 6.031], [0.368, 8.423, 11.996], [1.446, 9.54, 11.518], [4.591, 5.194, 12.967], [5.189, 3.599, 8.154], [0.615, 2.073, 9.204], [5.562, 2.706, 5.774], [6.956, 5.986, 11.874], [8.28, 10.356, 7.504], [8.071, 1.392, 11.648], [6.818, 10.139, 8.187], [4.544, 0.043, 5.384], [9.571, 1.095, 15.638], [3.112, 2.616, 11.032], [6.069, 10.466, 12.329], [9.656, 9.082, 9.716], [5.759, 1.071, 5.938], [3.595, 9.379, 7.535], [3.06, 7.012, 11.186], [7.107, 2.546, 9.572], [9.48, 6.137, 7.158], [0.784, 0.435, 11.94], [8.721, 3.647, 7.508], [3.735, 7.748, 5.526], [1.684, 9.32, 9.923], [0.486, 8.895, 5.901], [9.744, 2.254, 9.954], [9.209, 6.774, 10.987], [1.92, 6.02, 6.706], [4.563, 8.34, 8.339], [3.289, 5.772, 20.923], [1.916, 9.595, 5.456], [5.634, 4.248, 10.774], [0.292, 7.362, 5.332], [3.982, 8.357, 11.444], [8.358, 2.609, 10.616], [8.717, 0.44, 6.033], [3.476, 9.358, 5.906], [0.119, 4.393, 5.749], [10.071, 3.192, 6.743], [7.659, 3.282, 14.509], [9.642, 1.796, 6.031], [0.574, 0.648, 8.531], [8.836, 4.424, 14.487], [8.991, 10.066, 15.887], [2.92, 4.23, 11.125], [8.234, 5.179, 7.645], [8.266, 9.193, 11.818], [5.866, 0.78, 7.534], [6.745, 6.076, 23.09], [1.483, 5.888, 19.092], [4.997, 7.189, 22.799], [6.902, 6.978, 18.949], [6.744, 4.703, 24.562], [5.073, 4.586, 20.455], [1.498, 3.412, 24.19], [8.8, 8.405, 18.64], [3.247, 4.703, 24.561], [6.728, 0.556, 20.925], [8.497, 8.662, 24.186], [3.128, 7.24, 19.229], [1.499, 9.917, 22.603], [3.261, 0.903, 16.956], [8.545, 4.405, 20.511], [10.366, 3.308, 20.621], [3.245, 6.076, 23.088], [3.246, 9.953, 24.562], [10.246, 0.829, 23.086], [10.246, 4.705, 24.563], [3.247, 2.262, 24.617], [6.747, 7.512, 24.615], [1.518, 9.849, 20.488], [1.498, 4.667, 22.606], [10.343, 7.104, 19.459], [10.287, 5.782, 21.006], [4.464, 8.724, 15.423], [2.74, 7.149, 17.108], [0.886, 5.357, 12.718], [8.495, 4.667, 22.607], [8.497, 3.412, 24.19], [10.149, 8.493, 20.884], [10.247, 2.264, 24.614], [3.246, 7.512, 24.612], [4.997, 1.94, 22.8], [10.247, 7.515, 24.614], [8.512, 0.41, 18.998], [5.44, 0.37, 15.007], [6.721, 3.597, 13.2], [8.495, 9.917, 22.602], [1.377, 3.195, 18.595], [10.194, 0.568, 20.878], [5.874, 3.66, 18.669], [6.677, 8.634, 20.178], [8.496, 7.191, 22.798], [6.591, 8.576, 17.279], [1.388, 8.416, 19.044], [4.842, 10.273, 17.098], [1.362, 3.425, 14.732], [6.769, 5.866, 20.815], [6.812, 1.901, 19.364], [6.746, 0.826, 23.089], [2.902, 2.09, 12.552], [3.819, 3.506, 17.284], [10.246, 9.955, 24.556], [1.498, 8.662, 24.186], [4.996, 9.914, 22.605], [1.498, 1.944, 22.799], [8.498, 9.619, 20.584], [10.298, 1.883, 19.093], [4.997, 4.665, 22.604], [6.747, 2.262, 24.616], [6.747, 9.953, 24.561], [4.997, 8.66, 24.188], [1.521, 0.744, 19.023], [8.496, 1.943, 22.798], [3.246, 0.826, 23.09], [1.609, 4.4, 20.414], [1.496, 7.192, 22.797], [4.799, 9.895, 20.439], [10.246, 6.077, 23.09], [4.997, 3.411, 24.188], [4.316, 8.981, 18.56], [3.577, 7.059, 15.554], [3.213, 0.528, 21.019], [3.282, 8.516, 20.784], [0.416, 5.883, 15.408], [2.953, 9.454, 12.082], [10.37, 2.923, 12.72], [9.905, 1.75, 17.041], [7.982, 9.755, 17.425], [8.482, 2.986, 19.036], [0.412, 0.849, 14.742], [1.084, 1.794, 13.257], [8.645, 5.904, 19.098], [6.865, 5.837, 17.192], [5.712, 9.516, 13.907], [4.829, 1.03, 18.996], [2.809, 5.647, 12.376], [6.7, 0.694, 17.382], [3.039, 2.222, 18.337], [0.186, 4.666, 14.273], [3.437, 3.318, 20.086], [6.644, 3.425, 15.773], [5.675, 4.502, 16.96], [7.128, 8.795, 14.4], [4.664, 5.602, 15.704], [6.718, 3.277, 20.897], [2.616, 6.727, 13.988], [4.949, 6.132, 18.933], [4.981, 8.13, 12.683]]}, "run_times": ["melt and quench of 2 cells with the learned potential PET-MAD, 64 runs (173 atoms): 2,499 to 8,274 s each on 4 vCPUs (AMD EPYC, Intel Xeon).", "r²SCAN relaxation, 127 runs (173 atoms): 129 to 1,338 s each on 16 vCPUs (AMD EPYC, Intel Xeon).", "HSE06 single point, 4 runs (173 atoms): 445 to 1,099 s each on 16 vCPUs (AMD EPYC, Intel Xeon)."]}